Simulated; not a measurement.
{"formula": "CdAl4As4Se", "space_group": "R3m", "property": "surface energy and band edges", "of": {"face": "(1 0 -1 1)", "terminations": ["half a plane of As, with Al at 0.17 Å and Se at 0.72 Å beneath it as cut", "half a plane of As, with Cd at 0.54 Å beneath it as cut"]}, "method": {"name": "r²SCAN on a slab", "program": "dft"}, "notes": ["The cut leaves half of one plane on each side, and a face that ends in a whole plane can have very different values.", "The cut breaks 7.3 Al–As (2.46 to 2.47 Å) and 2.9 Cd–Se (2.65 Å) bonds per nm², for the two new faces together.", "The slab's two sides differ, so its energy and stress are their means, and any pair of numbers is in the order of the terminations.", "The slab is bare and stoichiometric. A learned potential (PET-OMat) chose its cut.", "The remaining notes are on the crystal's structure and ground state.", "The gap in r²SCAN is typically 20 to 30% too narrow, by our tests."], "caution": "Some of these results are doubtful; see the notes after them.", "values": {"mean_surface_energy_J_per_m2": null, "ionisation_energy_eV": null, "electron_affinity_eV": null}, "structure": {"cell": {"a": 4.05, "c": 50.354}, "sites": [["Cd", "3a", 0, 0, 0], ["Al", "3a", 0, 0, 0.1964], ["Al", "3a", 0, 0, 0.4], ["Al", "3a", 0, 0, 0.5944], ["Al", "3a", 0, 0, 0.7982], ["As", "3a", 0, 0, 0.0512], ["As", "3a", 0, 0, 0.2455], ["As", "3a", 0, 0, 0.4491], ["As", "3a", 0, 0, 0.8473], ["Se", "3a", 0, 0, 0.642]], "relaxed_in": "r²SCAN", "starting_structure": "a calculated one, made by putting other elements into a structure from the Materials Project or the Crystallography Open Database and relaxing it with the learned potential PET-OMat", "slab": {"atoms": 100, "thickness_A": 17.5, "surface_cell": {"a": 8.1, "b": 16.95, "gamma": 96.9}}}, "ground_state": {"method": "r²SCAN", "program": "dft", "energy_above_hull_meV_per_atom": 11, "magnetic_order": "none"}, "notes_on_the_results": {"notes": ["As cut, the slab has an electric field inside, from a polar cut or from charge that passes between its sides, and it wasn't relaxed. Another termination of this face needn't have one. Such a field tilts a slab's levels, and makes its energy depend on its thickness. So its figures are unreliable, and none is given as a value."], "on_the_method": {"known_error": "None applies, since it gives no value."}}, "run_times": {"this_property": ["The learned potential PET-OMat, first guess at the structure, which DFT may not use (10 atoms): 8 s on 4 vCPUs (Intel Xeon).", "The learned potential PET-OMat, screening and relaxations of candidate slabs, 5 runs (at most 128 atoms): from 35 s (1 face) to 7.0 min (14 faces) on 16 vCPUs, summing to 11 min.", "r²SCAN relaxation in a fixed cell, 4 runs (cell with vacuum): from 28 s (60 atoms, 3 k-points, 4 steps) to 98 s (80 atoms, 6 k-points, 5 steps) on 16 vCPUs (AMD EPYC), summing to 3.9 min.", "r²SCAN single point, 23 runs: from 22 s (50 atoms, 4 k-points, cell with vacuum) to 12 min (100 atoms, 28 k-points, cell with vacuum) on 16 vCPUs, summing to 47 min.", "r²SCAN single point, 9 runs: from 15 s (10 atoms, 72 k-points) to 50 s (60 atoms, 2 k-points, cell with vacuum) on 4 vCPUs (AMD EPYC), summing to 4.1 min.", "r²SCAN single point with band energies, 2 runs (cell with vacuum): 2.6 min (90 atoms, 6 k-points, bands at 17 k-points) and 2.8 min (80 atoms, 7 k-points, bands at 15 k-points) on 16 vCPUs (AMD EPYC).", "r²SCAN single point with band energies, 2 runs (10 atoms, bands at 1 k-point): 7 s (49 k-points) and 7 s (25 k-points) on 4 vCPUs (AMD EPYC).", "HSE06 single point with band energies (10 atoms, 49 k-points, bands at 1 k-point): 20 s on 16 vCPUs (AMD EPYC).", "HSE06 single point, 2 runs (cell with vacuum): 1.9 min (60 atoms, 2 k-points) and 3.0 min (50 atoms, 4 k-points) on 16 vCPUs (AMD EPYC).", "Together these used 20 vCPU-hours.", "These runs were for 8 cuts of its faces together."]}}